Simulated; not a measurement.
{"series": "Substitutional Ga at the 90° Shockley partial (single period) in diamond-cubic elements", "what_changes": "the host", "about": "These values are gathered from the members' own records, and the series may have further members that aren't given here. A pair of members is compared in the methods that have both. The methods disagree on it if two put it in opposite orders, each by more than any stated margin, and it's otherwise too close to tell if one is within that margin. Signs are counted likewise. A percentage is null where the mean size is within the margin. Agreement between methods doesn't show that they're right.", "quantities": [{"quantity": "the binding energy at the best place found, with the Fermi level at mid-gap unless a note says otherwise, in eV (positive for attraction)", "methods_and_checks": ["Plane-wave PAW DFT, on periodic arrays of dislocations 1 to 4 nm apart. r²SCAN relaxed the structures, and the other methods are single points. This kind of calculation missed its small check against measurements. In Si, r²SCAN binds neutral O 44% and neutral B 90% more strongly than measured, and neutral Au 53% more weakly, though measurements average over sites. A weaker check of sites, mostly against images of nitride alloys, passed with 9 of 10: in eight cases in GaN, AlN and diamond (four from one experiment) r²SCAN puts the solute on the observed side of the core, as its size alone would, and in GaN it picks the dislocation that gathers more Al, but not the one that gathers more Mg. Binding energies in other hosts, and the charge levels, are unchecked."], "members": [{"member": "Si", "note": "Its charge is −1 at the core and −1 in the perfect crystal.", "r²SCAN": 0.35, "HSE06": 0.39, "dielectric-dependent r²SCAN hybrid": 0.37}, {"member": "Ge", "note": "Its charge is −1 at the core and −1 in the perfect crystal. Its record lists doubts.", "r²SCAN": 0.22, "HSE06": 0.25, "dielectric-dependent r²SCAN hybrid": 0.23}], "agreement": {"margin": 0.03, "all methods": {"on_each_member's_sign": {"agree": 2, "disagree": 0}, "on_each_pair's_order": {"agree": 1, "disagree": 0}}, "HSE06 against r²SCAN": {"on_each_member's_sign": {"agree": 2, "disagree": 0}, "on_each_pair's_order": {"agree": 1, "disagree": 0}, "mean_difference": 0.035, "mean_absolute_difference_as_percent_of_the_mean_size": 12.3, "mean_absolute_difference_in_changes_between_members_as_percent_of_their_mean_size": 7.7}, "dielectric-dependent r²SCAN hybrid against r²SCAN": {"on_each_member's_sign": {"agree": 2, "disagree": 0}, "on_each_pair's_order": {"agree": 1, "disagree": 0}, "mean_difference": 0.015, "mean_absolute_difference_as_percent_of_the_mean_size": 5.3, "mean_absolute_difference_in_changes_between_members_as_percent_of_their_mean_size": 7.7}}}]}